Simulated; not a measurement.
{"material": "amorphous SiO₂/largely crystalline HfO₂ with an oxide layer of Ce, at 3.6×10¹⁴ cations/cm²", "family": "thinner and thicker dipole layers between amorphous silica and largely crystalline hafnia", "design": {"dopant": "Ce", "codopant": null, "share": 50, "cations": 4}, "added_cations_1e14_per_cm2": {"Ce": 3.63}, "method": "Learned potentials made this structure. NEP89 quenched the two films, and PET-MAD relaxed them, and then, with every mass set to 25 u, melted the middle of the stack at 5000 K, held it at 3200 K for 4.5 ps, cooled it to 1400 K in 9 ps and then to 100 K, and relaxed it. r²SCAN at 500 eV (PAW, Γ point, dipole correction) then relaxed it for up to 12 steps, towards 0.12 eV/Å. Atoms tagged 0 stayed where the potentials put them, and those tagged 2 moved as one body. The undoped stacks' and crystalline oxides' values were calculated beforehand in the DFT code, with the same PAW files. A threshold shift is the vacuum step of a blank, which is the same stack with a layer of HfO₂, less this stack's. The blank's layer has as many cations as this one. What HSE06 adds to the blank is taken from a blank with eight. No cell was tested for whether bonds still join the silica to the hafnia.", "check_against_measurements": "At this dose the method failed its check. With La, Al and Y, mean shifts from the blank were 0.165 V off, where predicting no shift gives 0.166, though the three came out in the measured order. From the stack with no layer, which wasn't the check's zero, they were 0.05 V off. The measured values were interpolated or scaled from other doses, and the other elements and quantities are unchecked at this one. No measured shift was compared for Ce.", "limits": "There is no silicon channel, gate metal or fixed charge, and the layer was put at the interface by hand. The potentials have no explicit long-range electrostatics. PET-MAD's energies favour large dipoles more than r²SCAN's do, so it probably exaggerates differences between layers. The slab's free faces can set its gap. The melt's height is fixed by an assumed volume for each oxide, which the added thickness mostly repeats.", "note": "This is one small glass. Its step scatters from glass to glass by 0.6 to 1.2 V, depending on the layer, so only the mean of many is a prediction. A state's shares are as the DFT code divides it among the atoms, and another division would give other shares.", "zero_of_the_shifts": "The blank only adds HfO₂ to HfO₂, which should shift nothing, yet its vacuum step lies 0.21 ± 0.05 V from that of the stack with no layer, for an unknown cause. So the zero of these shifts is unsure by about that much, and those from the blank were mostly more negative than the measured ones.", "threshold_shift_of_all_cells_V": {"mean": -0.343, "standard_error": 0.061, "cells": 125, "mean_from_the_stack_with_no_layer": -0.133}, "r2SCAN": {"vacuum_step_hafnia_less_silica_eV": -1.467, "slab_gap_eV": 1.384, "highest_filled_state_shares": {"O": 0.96, "Si": 0.03, "Hf": 0.01, "Ce": 0.0}, "lowest_empty_state_shares": {"O": 0.04, "Si": 0.0, "Hf": 0.0, "Ce": 0.96}, "threshold_shift_V": 0.385, "largest_force_left_eV_per_angstrom": 0.956, "dopants": {"Ce": {"effective_coordination_number": 4.7, "oxygen_bond_angstrom": 2.213, "share_of_its_oxygens_on_Si": 0.62, "share_of_its_oxygens_on_Hf": 0.44}}, "Si_O_Si_bridges": 39, "oxygens_on_one_Si": 18, "O_O_bonds": 0}, "structure_from_the_learned_potentials": {"cell_angstrom": [10.5, 10.5, 28.0], "elements": "O O Si Si Si Si O Si O O O Si O O O O O O O O Si Si Si Si O O O O O O O Si O O O O O O Si O Si O O O Si Si Si Si O O Si Si Si O O O Si O O O O O O Si Si Si O O O O O O Hf O O O Hf O Hf O O Hf Hf O Hf O O O O Hf O Hf Hf O O O O O O O O O O O O O O O O Hf O O Hf Hf O Hf O O O O Hf Hf Hf O Hf Hf Hf Hf O O O O O O Hf O O O O Hf Hf O O Hf O O Ce O O O O O Ce O Ce Ce", "tags": "010000111110011101010010010000100010011011011011111011111011000100110000112111222221222122211122112221212111111212222112121212211211222112112121111111111111", "positions_angstrom": [[1.488, 1.186, 6.889], [3.08, 1.106, 9.854], [5.208, 3.607, 6.234], [2.001, 6.512, 8.454], [0.108, 1.765, 7.584], [2.524, 10.424, 6.664], [10.417, 7.654, 11.322], [9.993, 1.038, 11.896], [4.467, 4.985, 10.0], [4.684, 4.137, 12.686], [8.941, 9.632, 15.414], [10.142, 4.735, 7.884], [2.964, 9.984, 8.182], [9.201, 0.072, 10.845], [4.702, 9.543, 10.087], [1.546, 0.966, 15.614], [0.076, 7.246, 5.09], [7.35, 2.594, 11.992], [6.92, 10.474, 6.102], [5.158, 8.25, 12.325], [5.449, 0.636, 6.436], [6.545, 5.991, 6.375], [2.208, 6.187, 14.303], [3.738, 6.014, 6.098], [5.057, 3.62, 7.85], [9.871, 2.653, 11.669], [7.717, 6.801, 5.619], [5.443, 2.107, 5.757], [2.614, 6.814, 5.266], [1.752, 9.341, 5.732], [2.135, 7.201, 9.918], [5.653, 4.68, 8.913], [9.348, 0.839, 7.075], [1.266, 7.563, 7.458], [7.156, 8.969, 10.738], [9.539, 5.99, 7.063], [3.376, 6.123, 7.683], [5.81, 0.34, 12.074], [4.678, 8.061, 13.87], [9.103, 8.836, 6.205], [5.705, 9.376, 11.354], [0.457, 1.571, 9.147], [10.342, 3.314, 7.104], [1.144, 0.983, 11.527], [7.879, 4.159, 15.631], [9.23, 7.217, 6.019], [4.222, 3.853, 11.166], [6.309, 1.673, 11.231], [6.803, 4.176, 9.903], [9.309, 4.353, 9.201], [9.976, 6.764, 12.623], [4.172, 0.146, 9.061], [1.332, 8.306, 10.834], [1.777, 6.82, 15.7], [10.189, 0.716, 13.468], [2.062, 8.9, 12.162], [1.524, 0.641, 9.962], [7.96, 9.428, 8.299], [2.573, 3.763, 11.16], [7.058, 0.995, 9.904], [6.523, 4.466, 5.808], [3.907, 4.44, 5.67], [3.986, 0.092, 5.916], [7.921, 10.106, 9.867], [1.427, 7.761, 5.842], [8.323, 10.082, 6.873], [4.967, 2.451, 10.744], [0.959, 6.213, 13.215], [5.176, 6.732, 5.908], [1.083, 5.178, 8.494], [6.45, 5.825, 8.026], [5.37, 0.556, 8.055], [8.451, 4.003, 10.941], [3.594, 4.816, 17.121], [7.462, 4.184, 21.088], [9.263, 5.391, 12.114], [1.98, 6.024, 17.514], [9.069, 7.562, 13.676], [7.462, 7.964, 22.467], [0.467, 6.718, 20.885], [3.962, 4.189, 21.097], [5.712, 5.3, 21.371], [3.96, 7.967, 22.472], [9.428, 2.256, 18.536], [5.712, 0.056, 21.379], [0.462, 4.188, 21.097], [9.212, 1.419, 22.86], [5.383, 1.479, 15.025], [2.211, 1.423, 22.867], [3.962, 2.719, 22.491], [5.712, 1.421, 22.857], [0.529, 8.852, 18.895], [7.231, 8.854, 18.644], [0.132, 7.114, 17.98], [2.212, 9.116, 22.904], [2.212, 3.868, 22.91], [0.424, 4.584, 17.347], [6.045, 7.795, 14.706], [9.208, 3.864, 22.909], [0.465, 9.442, 21.087], [3.954, 1.47, 20.904], [5.691, 3.959, 19.26], [2.21, 6.673, 22.85], [3.633, 6.812, 13.855], [7.46, 1.466, 20.902], [8.816, 2.869, 15.312], [0.518, 10.162, 17.448], [5.658, 7.641, 18.831], [7.737, 4.257, 17.293], [3.824, 3.589, 18.627], [6.426, 4.23, 14.978], [3.95, 6.718, 20.886], [7.914, 7.891, 15.313], [0.464, 7.966, 22.472], [5.714, 9.112, 22.899], [2.212, 0.062, 21.385], [7.462, 9.438, 21.081], [6.808, 9.541, 16.827], [9.144, 9.452, 19.301], [3.96, 9.443, 21.087], [2.333, 0.699, 17.476], [0.462, 2.719, 22.491], [5.553, 0.616, 16.788], [9.213, 6.669, 22.839], [7.527, 3.052, 18.919], [9.212, 5.299, 21.371], [2.212, 5.306, 21.376], [4.097, 8.773, 18.999], [5.707, 10.214, 19.266], [5.715, 3.865, 22.91], [6.883, 1.72, 17.711], [2.239, 10.125, 19.331], [5.71, 6.672, 22.837], [0.464, 1.471, 20.904], [7.462, 2.717, 22.488], [2.194, 4.846, 19.316], [8.646, 5.643, 15.506], [9.211, 9.109, 22.897], [1.993, 2.339, 18.622], [9.199, 5.779, 17.531], [9.213, 0.056, 21.38], [3.891, 9.884, 17.28], [7.46, 6.712, 20.883], [0.388, 3.429, 19.026], [2.41, 4.558, 14.39], [8.067, 7.424, 17.338], [9.691, 0.909, 15.819], [3.876, 9.392, 14.358], [2.489, 7.664, 18.55], [2.774, 2.1, 13.452], [1.081, 9.586, 9.845], [9.17, 4.814, 19.335], [4.524, 3.349, 14.679], [4.068, 2.032, 17.32], [1.33, 3.499, 12.729], [2.215, 0.008, 13.626]]}, "structure_after_r2SCAN": {"cell_angstrom": [10.5, 10.5, 28.0], "elements": "O O Si Si Si Si O Si O O O Si O O O O O O O O Si Si Si Si O O O O O O O Si O O O O O O Si O Si O O O Si Si Si Si O O Si Si Si O O O Si O O O O O O Si Si Si O O O O O O Hf O O O Hf O Hf O O Hf Hf O Hf O O O O Hf O Hf Hf O O O O O O O O O O O O O O O O Hf O O Hf Hf O Hf O O O O Hf Hf Hf O Hf Hf Hf Hf O O O O O O Hf O O O O Hf Hf O O Hf O O Ce O O O O O Ce O Ce Ce", "tags": "010000111110011101010010010000100010011011011011111011111011000100110000112111222221222122211122112221212111111212222112121212211211222112112121111111111111", "positions_angstrom": [[1.488, 1.186, 6.889], [3.111, 1.063, 9.909], [5.208, 3.607, 6.234], [2.001, 6.512, 8.454], [0.108, 1.765, 7.584], [2.524, 10.424, 6.664], [10.351, 7.762, 11.328], [9.985, 0.95, 11.842], [4.472, 4.998, 9.998], [3.733, 4.191, 12.576], [8.157, 9.477, 15.086], [10.142, 4.735, 7.884], [2.964, 9.984, 8.182], [9.209, 0.077, 10.698], [4.707, 9.496, 10.035], [1.387, 0.308, 15.388], [0.076, 7.246, 5.09], [7.321, 2.541, 12.028], [6.92, 10.474, 6.102], [5.042, 8.142, 12.215], [5.449, 0.636, 6.436], [6.545, 5.991, 6.375], [1.981, 6.132, 14.28], [3.738, 6.014, 6.098], [5.057, 3.62, 7.85], [9.844, 2.586, 11.708], [7.717, 6.801, 5.619], [5.443, 2.107, 5.757], [2.614, 6.814, 5.266], [1.752, 9.341, 5.732], [2.086, 7.153, 9.949], [5.653, 4.68, 8.913], [9.348, 0.839, 7.075], [1.266, 7.563, 7.458], [7.147, 8.953, 10.767], [9.539, 5.99, 7.063], [3.376, 6.123, 7.683], [5.708, 0.269, 12.089], [4.604, 7.768, 13.735], [9.103, 8.836, 6.205], [5.662, 9.311, 11.325], [0.487, 1.573, 9.141], [10.342, 3.314, 7.104], [1.132, 0.938, 11.517], [7.399, 3.571, 15.262], [9.23, 7.217, 6.019], [3.994, 3.803, 11.002], [6.259, 1.627, 11.296], [6.785, 4.118, 9.889], [9.312, 4.304, 9.193], [9.894, 6.752, 12.533], [4.172, 0.146, 9.061], [1.322, 8.31, 10.838], [1.602, 6.659, 15.723], [9.984, 0.378, 13.338], [2.136, 8.861, 12.142], [1.537, 0.629, 9.959], [7.96, 9.428, 8.299], [2.407, 3.52, 10.573], [6.973, 0.956, 9.952], [6.523, 4.466, 5.808], [3.907, 4.44, 5.67], [3.986, 0.092, 5.916], [7.88, 10.088, 9.854], [1.427, 7.761, 5.842], [8.323, 10.082, 6.873], [4.936, 2.479, 10.898], [0.885, 6.231, 13.068], [5.176, 6.732, 5.908], [1.083, 5.178, 8.494], [6.45, 5.825, 8.026], [5.37, 0.556, 8.055], [8.428, 3.912, 10.901], [3.095, 3.957, 16.885], [6.887, 3.309, 20.818], [9.277, 5.375, 11.921], [1.46, 5.302, 17.257], [8.996, 7.323, 13.718], [6.888, 7.09, 22.197], [-0.107, 5.843, 20.616], [3.388, 3.315, 20.828], [5.138, 4.426, 21.102], [3.386, 7.093, 22.203], [8.884, 1.54, 18.069], [5.138, -0.818, 21.11], [-0.112, 3.314, 20.828], [8.637, 0.544, 22.59], [4.284, 1.116, 14.784], [1.637, 0.549, 22.597], [3.387, 1.845, 22.221], [5.138, 0.546, 22.588], [-0.043, 8.119, 18.567], [6.659, 8.155, 18.416], [-0.356, 6.365, 17.643], [1.638, 8.241, 22.634], [1.638, 2.994, 22.641], [-0.101, 3.881, 17.035], [5.913, 7.085, 14.395], [8.634, 2.989, 22.639], [-0.11, 8.568, 20.818], [3.38, 0.596, 20.634], [5.149, 3.171, 18.978], [1.636, 5.799, 22.581], [3.398, 6.685, 13.761], [6.886, 0.591, 20.632], [8.341, 2.3, 14.965], [0.024, 9.406, 17.084], [5.149, 6.853, 18.524], [7.133, 3.585, 16.924], [3.265, 2.771, 18.49], [5.966, 3.634, 14.557], [3.376, 5.844, 20.617], [7.6, 7.566, 15.212], [-0.11, 7.091, 22.202], [5.14, 8.237, 22.629], [1.638, -0.813, 21.115], [6.888, 8.564, 20.811], [6.239, 8.807, 16.572], [8.599, 8.768, 19.023], [3.386, 8.568, 20.818], [1.851, -0.085, 17.343], [-0.112, 1.844, 22.222], [4.884, -0.176, 16.298], [8.639, 5.794, 22.569], [6.937, 2.25, 18.443], [8.638, 4.425, 21.101], [1.637, 4.431, 21.106], [3.563, 7.934, 18.748], [5.135, 9.409, 19.032], [5.141, 2.991, 22.64], [6.254, 0.986, 17.196], [1.659, 9.297, 19.072], [5.136, 5.797, 22.568], [-0.111, 0.596, 20.635], [6.888, 1.842, 22.218], [1.625, 4.078, 19.03], [8.225, 4.999, 15.233], [8.636, 8.234, 22.627], [1.401, 1.584, 18.392], [8.654, 5.069, 17.243], [8.639, -0.819, 21.111], [3.357, 9.064, 17.056], [6.886, 5.838, 20.614], [-0.194, 2.714, 18.712], [1.956, 4.495, 14.436], [7.675, 6.825, 17.127], [9.4, 0.483, 15.472], [4.156, 9.155, 14.487], [1.936, 6.818, 18.447], [2.313, 2.158, 13.457], [1.117, 9.569, 9.828], [8.602, 4.04, 19.022], [3.886, 3.214, 14.734], [3.603, 1.121, 17.369], [1.354, 3.688, 12.312], [2.497, -0.012, 13.578]]}, "run_times": ["melt and quench of 2 cells with the learned potential PET-MAD, 64 runs (156 atoms): 2,606 to 5,207 s each on 4 vCPUs (AMD EPYC, Intel Xeon).", "r²SCAN relaxation, 128 runs (156 atoms): 310 to 4,120 s each on 16 vCPUs (AMD EPYC, Intel Xeon).", "HSE06 single point, 4 runs (156 atoms): 414 to 1,351 s each on 16 vCPUs (AMD EPYC)."]}